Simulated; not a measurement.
{"formula": "LaY2Bi3", "space_group": "Immm", "property": "Bader charges", "method": {"name": "r²SCAN+rVV10, with Bader's analysis of the density", "program": "our DFT code", "known_error": "In our tests on over 100 crystals, our DFT code's and VASP's mean charges of an element differed by 0.01 e in the median, and by about 0.3 e at most, in perchlorates, where our DFT code's match a calculation with all the electrons."}, "notes": ["A Bader charge is not an oxidation state: in a salt it's usually smaller, and in an alloy it also counts how the atoms share the space.", "Our own script averages the atoms' charges, and gives any maximum of the density on a bond between two like atoms of a non-metal or metalloid to those atoms.", "Electrons between the atoms, as in an electride, count as an atom's unless the density has a maximum there.", "The values leave out spin–orbit coupling."], "caution": "The crystal's structure or ground state is in some doubt; see the notes after the results.", "structure": {"cell": {"a": 4.528, "b": 6.426, "c": 13.572}, "sites": [["La", "2a", 0, 0, 0], ["Y", "4i", 0, 0, 0.3352], ["Bi", "2d", 0.5, 0, 0.5], ["Bi", "4j", 0.5, 0, 0.1736]], "relaxed_in": "r²SCAN+rVV10", "starting_structure": "a calculated one from the Alexandria database"}, "values": {"mean_charges_e": {"La": 1.54, "Y": 1.71, "Bi": -1.65}, "mean_basin_volumes_Å3": {"La": 24.1, "Y": 18.0, "Bi": 45.8}}, "ground_state": {"method": "r²SCAN+rVV10", "program": "our DFT code", "energy_above_hull_meV_per_atom": 14, "magnetic_order": "none"}, "notes_on_the_results": {"notes": ["The remaining notes are on the crystal's structure and ground state.", "Another structure of this formula, one from OQMD in space group P-3m1, lies 9 meV per atom below the crystal.", "Spin–orbit coupling takes the ground state's density of states at the Fermi level from 0.11 to 0.15 per eV per atom."]}, "run_times": {"this_property": ["Our DFT code, r²SCAN+rVV10 single point with Bader charges (6 atoms, 480 k-points): 25 s on 4 vCPUs (AMD EPYC)."]}}